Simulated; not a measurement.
{"formula": "HfFe6Ge6", "space_group": "P6/mmm", "property": "magnetic moments under pressure", "method": {"name": "r²SCAN, from cells of slightly less and more volume with the shape and atoms relaxed, at 0 K", "program": "dft", "known_error": "In our tests of r²SCAN on three strongly magnetic metals, the net moment's fall with pressure was within 12% of the measured one in two of them, but three times too small in YFe₂, and in 29 crystals whose d ln m/d ln V was 1 or more, another meta-GGA found no magnetic order in half, and typically differed by a factor of two in the rest."}, "notes": ["The values leave out spin–orbit coupling.", "The remaining notes are on the crystal's structure and ground state.", "r²SCAN can give a metal moments that are too large, or that the real one lacks, and can choose the wrong order."], "structure": {"cell": {"a": 5.058, "c": 8.106}, "sites": [["Hf", "1a", 0, 0, 0], ["Fe", "6i", 0.5, 0, 0.2499], ["Ge", "2c", "1/3", "2/3", 0], ["Ge", "2d", "1/3", "2/3", 0.5], ["Ge", "2e", 0, 0, 0.3379]], "relaxed_in": "r²SCAN", "starting_structure": "a measured one from the Crystallography Open Database"}, "values": {"log_moment_slope_with_log_volume": 0.84, "hydrostatic_bulk_modulus_GPa": 144}, "ground_state": {"method": "r²SCAN", "program": "dft", "energy_above_hull_meV_per_atom": 0, "magnetic_order": "antiferromagnetic"}, "notes_on_the_results": {"notes": ["With 2% less and more volume (steps of 0.02 in ln V), and the shape and atoms relaxed, in the same magnetic order, the pressure changes by +3.01 and −2.73 GPa, which is a bulk modulus of 144 GPa. Each 1% of volume changes a by 0.35% and c by 0.30%.", "The integral of the spin density's size, which is 1.29 μB per atom, changes by −1.71% when squeezed and by +1.67% when stretched, so d ln m/d ln V is 0.84."]}, "run_times": {"this_property": ["r²SCAN relaxation in a fixed cell, 5 runs (13 atoms, 600 k-points, spin-polarised): from 29 s (1 step) to 49 s (3 steps) on 16 vCPUs (AMD EPYC), summing to 3.2 min."]}}